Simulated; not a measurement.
{"formula": "Cd4Se3S", "space_group": "Pmn2_1", "property": "point defect", "of": {"defect": "Cd vacancy", "site": ["Cd", "2a", 0, 0.1551, 0]}, "method": {"name": "r²SCAN+rVV10 supercell at one k-point, searched from several starting structures in PBEsol, corrected for its size, and set against HSE06's band edges", "program": "VASP 6.6.1, with our DFT code for the band edges and the permittivity, and pydefect 0.10.1 for the correction", "known_error": "This sort of defect wasn't checked systematically, but donors' levels deeper than 0.1 eV were 0.4 eV from measured ones on average, and anion vacancies' 0.6 eV, and localised holes were up to 0.8 eV too deep; formation energies were 0.5 eV off for Schottky and Frenkel pairs, nearly all in halides, and a like calculation of neutral oxygen vacancies was 0.8 eV off."}, "notes": ["Charges from +4 to −2 were calculated, in a supercell of 48 atoms whose images lie 10.2 Å apart. There, at one mean-value k-point, away from Γ, VASP relaxed 55 defect structures with PBEsol, and then, with r²SCAN+rVV10, the best at each charge that the defect held. A relaxation stops, often at its first step in the second functional, once it is predicted to gain under 4 meV more in the first or 8 meV in the second, and that gain is counted. One that runs out of steps may have up to 50 meV left. The size correction (after Kumagai and Oba) uses a static permittivity of 9.2 to 9.8 by axis. Of three sites it is on the one that is lowest at a charge of −2, by 0.01 and 0.03 eV in PBEsol. Its other charges were started only there, and on another site its levels may differ.", "At a charge of 0 or above, the vacancy's holes can bond the anions around it in many ways. So further starting structures brought those anions together, or moved one towards the empty site. The most promising new structures, if any, were also relaxed in r²SCAN+rVV10, and count where it finds them clearly lower. A still lower one isn't ruled out.", "The remaining notes are on the crystal's structure and ground state.", "The gap in r²SCAN+rVV10 is typically 20 to 30% too narrow, by our tests."], "caution": "Some of these results are doubtful; see the notes after them.", "values": {"host_band_gap_eV": 1.72, "stable_charges": [2, -1, -2], "further_charges_may_be_stable": true, "transition_levels": [{"charges": "+2/-1", "above_valence_band_eV": null, "below_conduction_band_eV": null}, {"charges": "-1/-2", "above_valence_band_eV": 1.02, "below_conduction_band_eV": 0.71, "kind": "hole localised at the defect"}], "formation_energy_with_fermi_level_at_valence_band_top_eV": {"+4": 2.21, "+3": 1.65, "+2": 1.39, "+1": 2.53, "0": 2.3, "-1": 2.69, "-2": 3.7}, "formation_energy_with_fermi_level_in_mid_gap_eV": 1.82, "growth_for_these_energies": {"favours_the_defect": "most", "chemical_potentials_from_elements_at_0_K_eV": {"Cd": -1.45}, "in_equilibrium_with": ["elemental Se", "solid CdSe from the Materials Project"]}, "opposite_growth": {"chemical_potentials_from_elements_at_0_K_eV": {"Cd": 0.0}, "in_equilibrium_with": ["elemental Cd"], "adds_to_formation_energy_eV": 1.45}, "unpaired_electrons": {"+2": 0, "-1": 1, "-2": 0}, "capture_of_a_carrier": {"charge_before": -1, "captures": "electron", "zero_phonon_line_eV": 0.7, "relaxation_energy_eV": 0.52, "mean_phonon_energy_meV": 13, "huang_rhys_factor": 40.8, "classical_barrier_to_nonradiative_capture_eV": 0.02, "emission_peak_if_radiative_eV": null, "emission_width_at_300_K_eV": null}}, "structure": {"cell": {"a": 8.544, "b": 7.399, "c": 6.966}, "sites": [["Cd", "2a", 0, 0.1551, 0], ["Cd", "2a", 0, 0.83, 0.4846], ["Cd", "4b", 0.2437, 0.6707, 0.0009], ["Se", "2a", 0, 0.1633, 0.6203], ["Se", "4b", 0.2491, 0.3324, 0.1211], ["S", "2a", 0, 0.8316, 0.1202]], "relaxed_in": "r²SCAN+rVV10", "starting_structure": "a calculated one from the Alexandria database"}, "ground_state": {"method": "r²SCAN+rVV10", "program": "our DFT code", "energy_above_hull_meV_per_atom": 2, "magnetic_order": "none"}, "notes_on_the_results": {"notes": ["Aligned by the mean electrostatic potential, HSE06's valence-band top lies 0.29 eV below r²SCAN+rVV10's, and its conduction-band bottom 0.25 eV above r²SCAN+rVV10's, whose gap is 1.19 eV with the supercell's settings. Unless it is said below, a deep level stays put while those edges move, so its depth changes by that edge's shift.", "The level (+2/−1) isn't settled, since if the localised hole comes out too deep, it comes out too near the valence band. The crossing (+2/−2) doesn't depend on that, and lies 0.58 eV above the valence-band top. At the level (−1/−2) the hole is localised on a single Se (one with 3 Cd neighbours). Its energy is taken from the orbital that it empties, in the distorted cell with that orbital filled, since r²SCAN would spread it out, and moves with the valence-band top from r²SCAN to HSE06.", "At a charge of −2, its nearest S (at first 2.54 Å away) moves about 0.15 Å inwards, and its 3 nearest Se (at first 2.64 Å away) move about 0.25 Å inwards. At a charge of +2, one Se atom nearby moves 3.3 Å, into the empty site, and then has 1 S at 2.50 Å and 2 Se at 2.51 to 2.58 Å. At a charge of −1 the defect has the localised hole. 67% of its orbital is on one Se, with 7% on another Se nearby. The first Se's 3 bonds to Cd, of 2.59 Å, lengthen by 0.09 Å. The Se moves 0.49 Å relative to those neighbours.", "At a charge of 0 it or the atoms near it can rearrange, but the best such structure that was found misses being stable by 0.05 eV where it comes nearest: its nearest S (at first 2.54 Å away) moves about 0.15 Å inwards, and its 3 nearest Se (at first 2.64 Å away) move by 0.3 to 0.7 Å inwards, and two Se have formed a bond of 2.41 Å.", "These energies put the crystal 2 meV per atom above its competing phases of other formulas, which is within the functional's error, so it is taken as level with them, which narrows the chemical potentials' range or fixes them.", "At a charge of −1 the defect can capture an electron from the conduction-band bottom, which frees 0.70 eV. The atoms then move, by 7.2 amu^½ Å in mass-weighted distance, and give 0.52 eV to phonons, so the emission peaks at 0.18 eV. Of that relaxation, 0.12 eV is the correction for the cell's size, mostly for the ions' polarisation beyond it. The motion and its forces are only those within the cell. By the forces that set off that motion, the phonons' mean energy is 13 meV, and so the Huang–Rhys factor is 41. That makes the band 0.19 eV wide at half its height in the cold, and 0.39 eV at 300 K. The two states' parabolas cross 0.02 eV up, which is the classical barrier to capture without light. Any error in HSE06's gap passes into these energies. Stiff modes rule the phonons' mean energy, so the Huang–Rhys factor is a lower bound. By these energies so much of what the capture frees goes to phonons that it would hardly give light, so its peak and width are only for information. In our tests in GaN, this method's emission peaks were 0.15 to 0.9 eV too low.", "These numbers aren't settled, and are only for information. Counted from the valence-band top, the runs put the level (+2/−1) at 0.43 eV.", "The size correction reaches 1.9 eV, so the energy at a charge of +4 is less sure. At a charge of +2 it has in effect become Se on Cd's site beside a vacancy of Se. No barrier to that change was calculated, so a plain vacancy may persist, with other levels. Only the nearest neighbours are listed, so longer bonds may be left out."]}, "run_times": {"this_property": ["Our DFT code, r²SCAN single point, 2 runs (16 atoms): 14 s (24 k-points) and 53 s (96 k-points) on 4 vCPUs (AMD EPYC).", "Our DFT code, r²SCAN single point with band energies (16 atoms, 24 k-points, bands at 54 k-points): 22 s on 16 vCPUs (AMD EPYC).", "Our DFT code, r²SCAN single point with band energies, 2 runs (16 atoms, bands at 4 k-points): 22 s (24 k-points) and 43 s (54 k-points) on 4 vCPUs (AMD EPYC).", "Our DFT code, HSE06 single point (16 atoms, 36 k-points): 3.8 min on 16 vCPUs (AMD EPYC).", "Our DFT code, r²SCAN DFPT Γ-point phonons, permittivity and Born charges with their ground state (16 atoms, 54 k-points, 250-point k-mesh for the density and further k-points of its own for the field's response): 6.5 min on 16 vCPUs (AMD EPYC).", "pydefect, finite-size charge corrections, 58 runs: 2 to 5 s each on 4 vCPUs, summing to 2.3 min.", "Its runs, timed or not, include those on the perfect crystal, and any on an element, but not those behind its hull of competing phases."]}}